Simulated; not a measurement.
{"formula": "Zn2Ga5Al4", "space_group": "P-1", "property": "plasma frequency and Fermi velocity", "method": {"name": "r²SCAN", "program": "The DFT code and BoltzTraP2 26.3.1", "known_error": "In our tests on 28 metals, its plasma frequencies missed the measured ones by 13% in the median and were mostly too high, most of all in the magnets Fe and FeSn, at 1.7 and 2.6 times the measured."}, "notes": ["BoltzTraP2 interpolated the bands from 14631 irreducible k-points. The sums over the Fermi surface are at 300 K, without spin–orbit coupling. The plasma frequency is Drude's, unscreened. All electrons are taken to have one mean free path λ, which isn't calculated. Correlations that make electrons heavier are left out.", "The remaining notes are on the crystal's structure and ground state.", "The crystal's structure is within 0.1 Å of space group C2/m."], "caution": "Some of these results are doubtful; see the notes after them.", "structure": {"cell": {"a": 2.83, "b": 7.086, "c": 9.413, "alpha": 74.12, "beta": 81.81, "gamma": 89.56}, "sites": [["Zn", "2i", 0.1869, 0.4617, 0.6284], ["Ga", "1a", 0, 0, 0], ["Ga", "2i", 0.0883, 0.7187, 0.8232], ["Ga", "2i", 0.3567, 0.8968, 0.283], ["Al", "2i", 0.2761, 0.183, 0.4477], ["Al", "2i", 0.4493, 0.6381, 0.0987]], "relaxed_in": "r²SCAN", "starting_structure": "a calculated one from the Alexandria database"}, "values": {"plasma_frequency_eV": 9.68, "rms_fermi_velocity_1e5_m_per_s": 12.9, "resistivity_times_mean_free_path_1e-16_ohm_m2": 7.2, "lowest_plasma_frequency_eV": 9.34, "highest_plasma_frequency_eV": 10.11, "resistivity_times_mean_free_path_along_best_axis_1e-16_ohm_m2": 6.9, "resistivity_times_mean_free_path_along_worst_axis_1e-16_ohm_m2": 7.48}, "ground_state": {"method": "r²SCAN", "program": "dft", "energy_above_hull_meV_per_atom": 95, "magnetic_order": "none"}, "notes_on_the_results": {"notes": ["The plasma frequency is 10.11 eV at 18° from b, 9.58 at 3° from the normal to the bc plane and 9.34 at 19° from the normal to the ab plane, with a root mean square of 9.68. On their own k-mesh, these sums have 0.35 states per eV and atom at the Fermi level.", "The resistivity times λ is 6.90 × 10⁻¹⁶ Ω m² at 20° from b, 7.23 at 5° from the normal to the bc plane and 7.48 at 8° from [01−1], with a harmonic mean of 7.20.", "These figures aren't quite converged: between the two densest k-meshes that were used, the lowest, the middle and the highest plasma frequency differ by 0.47, 0.42 and 0.37 eV, and their root mean square by 4%."]}, "run_times": {"this_property": ["r²SCAN single point with band energies, 21 runs (11 atoms, 280 k-points): from 13 s (bands at 242 k-points) to 34 s (bands at 1,463 k-points) on 16 vCPUs, summing to 8.5 min.", "BoltzTraP2, band interpolation and Boltzmann transport, 3 runs (11 atoms): from 22 s (9 bands, 242 irreducible k-points) to 25 s (10 bands, 631 irreducible k-points) on 4 vCPUs (Intel Xeon), summing to 71 s.", "BoltzTraP2, band interpolation and Boltzmann transport, 2 runs (11 atoms, 10 bands): 2.1 min (4,785 irreducible k-points) and 12 min (14,631 irreducible k-points) on 32 vCPUs.", "Together these used 10 vCPU-hours."]}}